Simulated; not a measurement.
{"formula": "WNi4Ru", "space_group": "F-43m", "property": "orbital make-up of the electronic states", "method": {"name": "r²SCAN, with Löwdin's projections of the states", "program": "our DFT code", "known_error": "In our tests on 61 crystals, our DFT code and VASP agreed within 0.05 eV on a centre and 1 point on a share nine times in ten, but another choice of orbitals often changes a share by 10 to 60% of itself, and typically moves a centre by 0.1 eV, or by 0.3 for an early metal's d and 0.7 for a metal's p."}, "notes": ["Our DFT code projects the states on free atoms' orbitals, made orthogonal by Löwdin's method, and our own script averages over energy, so counts and shares are approximate.", "A shell's centre is the mean energy of the middle 80% of its filled states, over all its element's atoms, and its marks are the means around their 10% and 90% points. Its count includes its share of the bonds, so a formally empty shell has one too.", "Energies are from the Fermi level, and states are counted down to −12 eV, or −17 for W 5d. A shell may have gaps between its marks, so its centre is a mean and needn't be a level. Weight in a distant band can pull a mark far out, and the centre too.", "Densities of states are of both spins, and are converged to about 5%, except beside narrow peaks and in dips. Those at the Fermi level are averaged over about 0.1 eV, so beside a steep edge they take in its tail.", "The rest of the states lies in shells that aren't named, such as most elements' outer s, or in no orbital, as between the atoms. Most metals' empty p shells aren't projected on, so their neighbours' counts and shares take in part of that weight.", "These states are calculated without spin–orbit coupling, which would split W 5d.", "The remaining notes are on the crystal's structure and ground state.", "The magnetic orders were compared without spin–orbit coupling, which is strong on Ru, and can change which is lowest.", "r²SCAN can give a metal moments that are too large, or that the real one lacks, and can choose the wrong order."], "structure": {"cell": {"a": 6.535}, "sites": [["W", "4a", 0, 0, 0], ["Ni", "16e", 0.6246, 0.6246, 0.6246], ["Ru", "4c", 0.25, 0.25, 0.25]], "relaxed_in": "r²SCAN", "starting_structure": "a calculated one from the Alexandria database"}, "values": {"filled_shells": {"W 5d": {"electrons_per_atom": 5.0, "centre_eV": -3.14, "lower_mark_eV": -5.5, "upper_mark_eV": -0.7}, "Ni 3d": {"electrons_per_atom": 8.8, "centre_eV": -2.43, "lower_mark_eV": -4.5, "upper_mark_eV": -0.6}, "Ru 4d": {"electrons_per_atom": 7.3, "centre_eV": -2.73, "lower_mark_eV": -5.3, "upper_mark_eV": -0.5}}, "states_at_the_fermi_level_per_eV_per_atom": 0.46, "mean_states_per_eV_per_atom_in_ranges_from_the_fermi_level": {"−1.5 to 0 eV": 1.74, "−0.3 to 0 eV": 0.82, "0 to 0.3 eV": 0.73, "0 to 1.5 eV": 0.73}, "shares_at_the_fermi_level_percent": {"Ni 3d": 54, "Ru 4d": 20, "W 5d": 18, "the rest": 8}, "states_at_the_fermi_level_per_eV_per_atom_of_its_element": {"W 5d": 0.5, "Ni 3d": 0.38, "Ru 4d": 0.56}}, "ground_state": {"method": "r²SCAN", "program": "our DFT code", "energy_above_hull_meV_per_atom": 44, "magnetic_order": "ferromagnetic"}, "notes_on_the_results": {"notes": ["Within 1.5 eV of the Fermi level the density of states, per eV and atom and averaged over about 0.1 eV, is highest (2.36) at −1.35 eV. It stays above half of that from −2.03 to −0.23 eV, which reaches beyond those 1.5 eV. Within 1.5 eV of the Fermi level it is lowest (0.46) at the Fermi level."]}, "run_times": {"this_property": ["Our DFT code, r²SCAN single point with density of states (6 atoms, 10×10×10 k-mesh, 17×17×17 k-mesh for the density of states, spin-polarised): 2.5 min on 4 vCPUs (Intel Xeon)."]}}